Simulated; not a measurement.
{"formula": "Pt4Cu3B3", "space_group": "I-43d", "property": "relaxed structure and formation energy", "method": {"name": "r²SCAN", "program": "our DFT code", "known_error": "On alloys and other crystals with few anions or none in our tests, it missed measured formation enthalpies by 0.05 eV per atom and volumes by 1.5% on average. Its competing phases and elements may have used any of our builds. Put on one zero, their energies agreed within 0.13 meV per atom in nine of ten, but about one magnetic run in fifty ended in another state."}, "notes": ["A learned potential took the relaxation's first steps, and DFT finished it. No distortion of lower symmetry was looked for, except any that an order of spins or orbitals brings, so the crystal may be unstable against one.", "The values with spin–orbit coupling rest on a further run, with no atom moved. All the others leave it out. In our tests on six compounds, our DFT code and VASP differed by 0.01 eV per atom on average in the coupling's effect on the formation energy.", "The hull is built from a list of measured and predicted phases of these elements, in the same method. Most of those were relaxed by a learned potential and then loosely by DFT, which in a few left the potential's cell as it was.", "In our tests the cohesive energies of 22 transition metals missed by 0.4 eV per atom on average, and a compound carries its elements' errors in proportion.", "The states at the Fermi level are averaged over about 0.1 eV.", "The formation energy is relative to fcc Pt, fcc Cu and α-rhombohedral B.", "Our list of phases has no other structure of this formula, so none was compared."], "structure": {"cell": {"a": 7.78}, "sites": [["Pt", "16c", 0.0751, 0.0751, 0.0751], ["Cu", "12a", 0.375, 0, 0.25], ["B", "12b", 0.875, 0, 0.25]], "relaxed_in": "r²SCAN", "before_relaxation": {"source": "a calculated one from the Open Quantum Materials Database", "space_group": "I-43d", "cell": {"a": 7.832}, "sites": [["Pt", "16c", 0.0751, 0.0751, 0.0751], ["Cu", "12a", 0.375, 0, 0.25], ["B", "12b", 0.875, 0, 0.25]]}}, "values": {"formation_energy_eV_per_atom": -0.206, "energy_above_hull_meV_per_atom": 3, "cohesive_energy_eV_per_atom": 5.5, "band_gap_eV": 0.0, "states_at_fermi_level_per_eV_per_atom": 0.53, "unenhanced_sommerfeld_coefficient_mJ_per_K2_per_mol_of_atoms": 1.24, "density_g_per_cm3": 14.15, "volume_Å3_per_atom": 11.77, "magnetic_order": "none", "formation_energy_with_spin_orbit_eV_per_atom": -0.188, "band_gap_with_spin_orbit_eV": 0.0, "states_at_fermi_level_with_spin_orbit_per_eV_per_atom": 0.47, "dimensions_of_bonding": 3, "is_polar": false, "nearest_neighbours_Å": {"Pt–B": 2.15, "Cu–B": 2.38}, "neighbours": {"Pt": "3 B at 2.15 Å, 6 Cu (3 at 2.62 and 3 at 2.76 Å) and 3 Pt at 2.96 Å", "Cu": "4 B at 2.38 Å and 8 Pt (4 at 2.62 and 4 at 2.76 Å)", "B": "4 Pt at 2.15 Å and 4 Cu at 2.38 Å [distorted BPt₄Cu₄ triangular dodecahedron]"}, "shortest_distances_of_other_pairs_Å": {"Cu–Cu": 3.64}, "lowest_mixture_of_other_formulas": [{"formula": "Pt3Cu3B", "space_group": "Fd-3m", "share_of_atoms": 0.467, "formation_energy_eV_per_atom": -0.23, "structure_is_by_analogy": true}, {"formula": "Pt2CuB", "space_group": "Cmcm", "share_of_atoms": 0.4, "formation_energy_eV_per_atom": -0.255, "structure_is_from": "OQMD"}, {"formula": "B", "share_of_atoms": 0.133}], "energy_above_that_mixture_meV_per_atom": 3}, "notes_on_the_results": {"notes": ["The relaxed crystal is itself among the listed phases, one from OQMD.", "No lower state came from starting with parallel or opposed spins."]}, "run_times": {"relaxation_and_ground_state": ["The learned potential PET-MAD, first guess at the structure, which DFT may not use (20 atoms): 11 s on 4 vCPUs (AMD EPYC).", "Our DFT code, r²SCAN single point, 6 runs (20 atoms): from 16 s to 40 s (both of those: 6×6×6 k-mesh, spin-polarised, light settings) on 4 vCPUs, summing to 2.7 min.", "Our DFT code, r²SCAN single point, 4 runs (spin-polarised, light settings): from 19 s (20 atoms, 6×6×6 k-mesh) to 1.9 min (40 atoms, 108 k-points) on 16 vCPUs (AMD EPYC), summing to 3.9 min.", "Our DFT code, r²SCAN relaxation (20 atoms, 6×6×6 k-mesh, 5 steps): 11 s on 16 vCPUs (AMD EPYC).", "Our DFT code, r²SCAN single point with band energies (20 atoms, 6×6×6 k-mesh, bands at 50 k-points): 15 s on 16 vCPUs (AMD EPYC).", "Our DFT code, r²SCAN single point with density of states (20 atoms, 5×5×5 k-mesh, 10×10×10 k-mesh for the density of states): 12 s on 16 vCPUs (AMD EPYC).", "Our DFT code, r²SCAN+SOC single point with density of states (20 atoms, 5×5×5 k-mesh, 10×10×10 k-mesh for the density of states): 36 s on 16 vCPUs (AMD EPYC).", "Together these used 94 vCPU-minutes."]}}